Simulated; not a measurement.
{"formula": "MgZr2Ni9", "space_group": "P4/mmm", "property": "electric field gradients and quadrupole couplings", "method": {"name": "r²SCAN", "program": "our DFT code", "known_error": "In our tests on 74 crystals, none a known magnet or with a U, 83 quadrupole couplings lay typically 10% from the measured ones, but small ones can be far off, and in four salts with nearly degenerate d orbitals Fe's Mössbauer splittings were mostly 1.6 to 3 times too large."}, "notes": ["The gradients are for atoms at rest. Vzz is the tensor's principal value of largest size. A coupling is the size of eQVzz/h, for the isotope's tabulated quadrupole moment Q (Stone, IAEA, INDC(NDS)-0833, 2021). A site's number counts its element's sites in the structure's order.", "The gradient at Ni1, Ni2, Ni3 and Ni4 is less sure than the known error says. In our repeats of gradients over 0.3 × 10²¹ V/m² that passed our other checks, our DFT code's and VASP's sizes differed by over a quarter at 17 of 48 sites of Ni and 12 of 44 of Ir, against 4% of all others.", "The gradients are those of the magnetic state, whose order, uneven filling of the orbitals or slight distortion can give a site a gradient or an asymmetry that the structure's symmetry forbids. Where it makes a site's atoms differ, the largest is given. An NQR line leaves out the hyperfine field of that order, which would split it.", "The remaining notes are on the crystal's structure and ground state.", "r²SCAN can give a metal moments that are too large, or that the real one lacks, and can choose the wrong order."], "caution": "Some of these results are doubtful; see the notes after them.", "structure": {"cell": {"a": 3.693, "c": 10.951}, "sites": [["Mg", "1a", 0, 0, 0], ["Zr", "2g", 0, 0, 0.3273], ["Ni", "1c", 0.5, 0.5, 0], ["Ni", "2e", 0, 0.5, 0.5], ["Ni", "2h", 0.5, 0.5, 0.3314], ["Ni", "4i", 0, 0.5, 0.1598]], "relaxed_in": "r²SCAN", "starting_structure": "a calculated one from the Alexandria database"}, "values": {"sites": {"Mg": {"Vzz_1e21_V_per_m2": -0.13, "asymmetry": 0.0, "Vzz_axis": "along c", "isotope": "25Mg", "quadrupole_coupling_size_MHz": 0.643, "highest_NQR_line_MHz": 0.193}, "Zr": {"Vzz_1e21_V_per_m2": 0.31, "asymmetry": 0.0, "isotope": "91Zr", "quadrupole_coupling_size_MHz": 1.33, "highest_NQR_line_MHz": 0.399}, "Ni1": {"Vzz_1e21_V_per_m2": 2.83, "asymmetry": 0.0, "isotope": "61Ni", "quadrupole_coupling_size_MHz": 11.1, "highest_NQR_line_MHz": 5.54}, "Ni2": {"Vzz_1e21_V_per_m2": -3.08, "asymmetry": 0.07, "isotope": "61Ni", "quadrupole_coupling_size_MHz": 12.1, "highest_NQR_line_MHz": 6.03}, "Ni3": {"Vzz_1e21_V_per_m2": -4.12, "asymmetry": 0.0, "isotope": "61Ni", "quadrupole_coupling_size_MHz": 16.1, "highest_NQR_line_MHz": 8.06}, "Ni4": {"Vzz_1e21_V_per_m2": -1.65, "asymmetry": 0.36, "isotope": "61Ni", "quadrupole_coupling_size_MHz": 6.46, "highest_NQR_line_MHz": 3.3}}}, "ground_state": {"method": "r²SCAN", "program": "our DFT code", "energy_above_hull_meV_per_atom": 50, "magnetic_order": "ferromagnetic", "kind_of_order_is_decided_in_this_method": false}, "notes_on_the_results": {"notes": ["At Mg, a coarser mesh of k-points changes the gradient by 5%.", "At Zr, Ni1, Ni2, Ni3 and Ni4, a coarser mesh of k-points may change the gradient by up to a quarter, or by 0.04 × 10²¹ V/m² where it is small.", "The remaining notes are on the crystal's structure and ground state.", "The magnetic order is undecided, since the lowest states are too close to rank with confidence."]}, "run_times": {"this_property": ["Our DFT code, r²SCAN single point with electric field gradients, 2 runs (12 atoms, spin-polarised): 38 s (588 k-points) and 66 s (1,152 k-points) on 16 vCPUs (Intel Xeon)."]}}